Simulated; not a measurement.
{"formula": "GaSb", "space_group": "F-43m", "property": "relaxed structure and ground state", "method": {"name": "OFR2", "program": "VASP 6.6.1", "in_general": "The crystal is relaxed with density functional theory in VASP, a plane-wave PAW code, using OFR2, a meta-GGA functional that takes the density's Laplacian in place of the orbitals' kinetic energy, with spin. DFT starts from a learned potential's guess (PET-MAD or PET-OMat) where that lies near the starting structure, and from the starting structure too where the guess goes far. A few collinear magnetic orders are tried wherever a moment survives, and the relaxation keeps the starting symmetry unless such an order lowers it. All this is at 0 K, for perfectly ordered crystals, without zero-point energy, spin–orbit coupling, a Hubbard U or long-range dispersion forces. VASP gives the energies, forces and stresses, and our own optimiser moves the atoms and the cell, with the stress corrected for the finite cutoff. In our tests 14 of 17 magnets with up to four atoms gave a result, for 4 to 38 core-hours each, and most larger ones hadn't after three hours on 16 CPUs. Its stress missed its energy's slope by enough to move the volumes of elemental H, Mn and Fe by 4 to 5%, and its forces on Zr were noisy by up to 0.08 eV/Å. Two elements that it doesn't take here converged in it to energies that seem too low by over 0.1 eV per atom, and a compound could do the same.", "caveats": ["In our tests this functional took one or more elements, which it isn't run on, to energies that seem too low by over 0.1 eV per atom. A compound could do the same."]}, "structure": {"cell": {"a": 6.087}, "sites": [["Ga", "4a", 0, 0, 0], ["Sb", "4c", 0.25, 0.25, 0.25]], "relaxed_in": "OFR2", "starting_structure": "a calculated one from the Materials Project", "before_relaxation": {"space_group": "F-43m", "cell": {"a": 6.137}, "sites": [["Ga", "4a", 0, 0, 0], ["Sb", "4c", 0.25, 0.25, 0.25]]}}, "values": {"volume_Å3_per_atom": 28.19, "density_g_per_cm3": 5.64, "formation_energy_eV_per_atom": -0.182, "band_gap_eV": 0.32, "least_direct_gap_eV": 0.32, "magnetic_order": "none"}, "notes_on_the_results": {"notes": ["Relaxed GaSb: space group F-43m, 2 atoms in the primitive cell, 28.19 Å³ per atom, 5.64 g/cm³", "Neighbours: Ga has 4 Sb at 2.64 Å [tetrahedron]. Sb has 4 Ga at 2.64 Å [tetrahedron].", "Formation energy: −0.182 eV per atom, from α-Ga (space group Cmce) and rhombohedral Sb (space group R-3m).", "Magnetism: no moments survive from a start with parallel spins.", "Band gap (OFR2): 0.32 eV, direct, at Γ."]}, "run_times": {"this_calculation": ["VASP, OFR2 single point, 2 runs (2 atoms): 41 s (5×5×5 k-mesh, spin-polarised, light settings) and 50 s (7×7×7 k-mesh) on 4 vCPUs (AMD EPYC).", "The learned potential PET-OMat, finite-difference Hessian to precondition DFT's relaxation (2 atoms): 10 s on 4 vCPUs (AMD EPYC).", "VASP, OFR2 relaxation (2 atoms, 6×6×6 k-mesh, 3 steps): 94 s on 4 vCPUs (AMD EPYC).", "VASP, OFR2 single point with band energies (2 atoms, 7×7×7 k-mesh, bands at 94 k-points): 1.8 min on 4 vCPUs (AMD EPYC).", "Together these used 20 vCPU-minutes."]}}